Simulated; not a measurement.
{"material": "amorphous Si₀.₉B₀.₁O₁.₄₂N₀.₃₅ on GaN", "family": "amorphous insulators on GaN and silicon carbide", "design": {"channel": "GaN", "host": "Si", "guest": "B", "share": 0.1, "nitrogen": 0.2}, "what": "one cell of amorphous Si₀.₉B₀.₁O₁.₄₂N₀.₃₅", "formula": "B4N16O60Si39", "method": "Quenched from the melt with the learned potential PET-MAD, which also gave the vibrations, and relaxed with its cell in r²SCAN (our DFT code). The gap with vibrations is from one snapshot, so its difference from the gap at rest is noisy. A gap is at Γ. It passes over one filled level for every 20 anions, and up to as many empty ones that are spread over fewer than ten atoms. The optical permittivity is from r²SCAN in VASP.", "check_against_measurements": {"summary": "Barriers for holes were compared with 18 photoemission values from three groups, mostly of simple oxides on GaN. A change of insulator within one group's values was 0.63 eV off, against 1.03 eV for predicting no change, but among the metal oxides alone it was hardly better than predicting no change. Barriers for electrons failed the same check (1.6 eV off, no better than no change), and oxynitrides, the interface's own dipole and the other properties are unchecked.", "properties": {"barrier for holes": {"bar": "missed, with an error in a change of 0.63 eV, where 0.5 was allowed and predicting no change gives 1.03", "least_change_taken_as_resolved": "0.65 eV"}}, "failed": {"barrier for electrons": "an error in a change of 1.63 eV, against a bar of 0.50 and 1.60 for predicting no change"}}, "known_limit": "Against 12 measured cases on GaN and SiC, ten of this method's conduction edges were within about 0.8 eV, as often high as low. MgO's was about 3 eV too low, and that of an oxide of Al and Ti 1.5 eV too high. So a change in the barrier for electrons between insulators was no better than predicting none.", "caveats": ["By our own rule, a cell is partly crystallised if its cations' strongest Bragg peak is over half a perfect crystal's. Glassy ones have 0.15 to 0.4 of it, and some lie between.", "The hybrid's gaps of these glasses can miss those of real films by about 2 eV either way. Silica's is 9.9 eV against a measured 8.9 (Afanas'ev and Stesmans, 2000), and MgO's barriers on GaN are 2.3 eV for holes and 0.1 for electrons, against a measured 1.2 and 2.8 (Supardan and colleagues, 2019)."], "quench_ps": 13.8, "partly_crystallised": false, "density_g_cm3": 2.342, "optical_permittivity_zz": 2.414, "gap_ev": {"r2scan": 5.335, "hse06": 5.338, "dielectric_dependent_pbe0": 7.661, "dielectric_dependent_pbe0_with_vibrations": 7.526}, "cations": {"B": {"anions_around": 2.75, "median_bond_angstrom": 1.367}, "Si": {"anions_around": 3.974, "median_bond_angstrom": 1.636}}, "largest_force_left_ev_angstrom": 0.036, "structure_from_learned_potential": {"lattice_angstrom": [[11.834, 0.0, 0.0], [0.0, 11.834, 0.0], [0.0, 0.0, 11.834]], "sites_fractional": [["Si", 0.7372, 0.5329, 0.5592], ["N", 0.5017, 0.6208, 0.0809], ["Si", 0.943, 0.5488, 0.1824], ["O", 0.8217, 0.0915, 0.4616], ["O", 0.2037, 0.71, 0.7869], ["N", 0.9135, 0.8594, 0.9724], ["O", 0.9487, 0.4253, 0.1233], ["Si", 0.4545, 0.7637, 0.4141], ["O", 0.2846, 0.5633, 0.6381], ["B", 0.0029, 0.9683, 0.5086], ["N", 0.1096, 0.0712, 0.7578], ["O", 0.3636, 0.2838, 0.2616], ["N", 0.431, 0.2294, 0.0469], ["N", 0.338, 0.8161, 0.9547], ["Si", 0.5299, 0.1317, 0.0105], ["N", 0.612, 0.3633, 0.7524], ["O", 0.5145, 0.8361, 0.1199], ["O", 0.3614, 0.4429, 0.1284], ["O", 0.6657, 0.1105, 0.6748], ["O", 0.4813, 0.0087, 0.5786], ["O", 0.669, 0.4149, 0.5336], ["O", 0.5853, 0.5631, 0.8827], ["O", 0.4266, 0.6803, 0.5166], ["O", 0.046, 0.0207, 0.0796], ["O", 0.3218, 0.5287, 0.9414], ["Si", 0.5299, 0.7164, 0.1871], ["Si", 0.0562, 0.3456, 0.1056], ["O", 0.7661, 0.3063, 0.137], ["Si", 0.1816, 0.0794, 0.4425], ["Si", 0.803, 0.6792, 0.755], ["Si", 0.6693, 0.8267, 0.8947], ["O", 0.0128, 0.2227, 0.063], ["Si", 0.296, 0.2019, 0.9965], ["O", 0.2065, 0.1867, 0.3637], ["O", 0.7249, 0.7916, 0.7742], ["O", 0.1853, 0.9732, 0.3568], ["Si", 0.8025, 0.1764, 0.358], ["Si", 0.3653, 0.5657, 0.0686], ["O", 0.9751, 0.7013, 0.4539], ["O", 0.4136, 0.7157, 0.7359], ["O", 0.7029, 0.5203, 0.0781], ["Si", 0.6531, 0.2747, 0.8555], ["Si", 0.5637, 0.3735, 0.6167], ["O", 0.1802, 0.7555, 0.3115], ["Si", 0.1464, 0.6855, 0.1962], ["O", 0.2642, 0.0578, 0.5509], ["N", 0.8992, 0.6569, 0.1121], ["N", 0.7062, 0.7277, 0.9919], ["Si", 0.2597, 0.7948, 0.0735], ["O", 0.0737, 0.5944, 0.6333], ["B", 0.9155, 0.7958, 0.4223], ["O", 0.2993, 0.8846, 0.1762], ["O", 0.8365, 0.1251, 0.233], ["O", 0.5792, 0.163, 0.8864], ["B", 0.053, 0.0052, 0.6929], ["Si", 0.8429, 0.9789, 0.9247], ["Si", 0.6887, 0.7302, 0.3781], ["Si", 0.1795, 0.5904, 0.7206], ["Si", 0.0474, 0.893, 0.0205], ["Si", 0.5318, 0.126, 0.6386], ["N", 0.3011, 0.9286, 0.7509], ["O", 0.88, 0.0905, 0.9954], ["Si", 0.6257, 0.6093, 0.006], ["Si", 0.2214, 0.435, 0.918], ["Si", 0.9262, 0.1678, 0.5161], ["O", 0.8486, 0.0186, 0.7898], ["O", 0.4457, 0.6969, 0.2935], ["O", 0.8084, 0.7953, 0.3821], ["O", 0.0702, 0.5802, 0.2316], ["N", 0.8926, 0.2818, 0.422], ["O", 0.6768, 0.2118, 0.3165], ["O", 0.2679, 0.3061, 0.9103], ["N", 0.2732, 0.6586, 0.1263], ["O", 0.6977, 0.6217, 0.4626], ["N", 0.1148, 0.7901, 0.0936], ["O", 0.4683, 0.0117, 0.0052], ["O", 0.8737, 0.6534, 0.8695], ["O", 0.2293, 0.1876, 0.1175], ["O", 0.655, 0.7035, 0.2468], ["Si", 0.7925, 0.1301, 0.732], ["N", 0.7213, 0.5714, 0.6988], ["Si", 0.2584, 0.8689, 0.3085], ["Si", 0.4641, 0.877, 0.9975], ["Si", 0.4096, 0.6173, 0.6363], ["O", 0.2712, 0.0894, 0.9248], ["O", 0.5849, 0.8072, 0.4259], ["O", 0.1602, 0.4845, 0.8055], ["Si", 0.8903, 0.4237, 0.4158], ["O", 0.5629, 0.3681, 0.1741], ["O", 0.8848, 0.7044, 0.6481], ["O", 0.6439, 0.3512, 0.9657], ["O", 0.9671, 0.8998, 0.4273], ["O", 0.3622, 0.863, 0.3995], ["O", 0.6314, 0.1259, 0.1046], ["O", 0.4161, 0.1289, 0.7194], ["O", 0.1301, 0.4211, 0.0179], ["O", 0.5354, 0.8377, 0.8871], ["Si", 0.9611, 0.6255, 0.5669], ["Si", 0.721, 0.1866, 0.1836], ["O", 0.1272, 0.3351, 0.2254], ["N", 0.0421, 0.0863, 0.4889], ["Si", 0.8561, 0.718, 0.9971], ["N", 0.5022, 0.5073, 0.6551], ["Si", 0.4335, 0.33, 0.1528], ["O", 0.8882, 0.1809, 0.6452], ["Si", 0.2049, 0.005, 0.8402], ["Si", 0.3573, 0.0213, 0.6484], ["Si", 0.3173, 0.7903, 0.8052], ["B", 0.9812, 0.1124, 0.0497], ["N", 0.882, 0.5031, 0.5338], ["O", 0.778, 0.2281, 0.8259], ["O", 0.1338, 0.9127, 0.9133], ["O", 0.7101, 0.9503, 0.9382], ["Si", 0.6705, 0.3906, 0.0915], ["O", 0.8812, 0.4983, 0.3063], ["O", 0.5244, 0.2501, 0.5725], ["Si", 0.2316, 0.2469, 0.2433], ["Si", 0.6047, 0.509, 0.7614], ["O", 0.0046, 0.9341, 0.6218]]}, "structure_after_r2scan": {"lattice_angstrom": [[12.171, -0.16, -0.2], [-0.16, 11.639, -0.003], [-0.2, -0.003, 11.631]], "sites_fractional": [["Si", 0.7299, 0.5322, 0.5573], ["N", 0.5003, 0.626, 0.0797], ["Si", 0.9492, 0.5463, 0.1856], ["O", 0.8328, 0.0774, 0.4641], ["O", 0.2019, 0.705, 0.7787], ["N", 0.9144, 0.8574, 0.9737], ["O", 0.957, 0.4219, 0.1232], ["Si", 0.4582, 0.7716, 0.4159], ["O", 0.279, 0.5632, 0.6242], ["B", 0.003, 0.9686, 0.5004], ["N", 0.1043, 0.0653, 0.7567], ["O", 0.3697, 0.2844, 0.2662], ["N", 0.4302, 0.2287, 0.0455], ["N", 0.3396, 0.8126, 0.9522], ["Si", 0.5272, 0.1346, 0.0071], ["N", 0.6094, 0.3636, 0.7504], ["O", 0.5134, 0.8449, 0.1213], ["O", 0.3669, 0.4426, 0.1275], ["O", 0.664, 0.1114, 0.6703], ["O", 0.4752, 0.0023, 0.5817], ["O", 0.6565, 0.4157, 0.5281], ["O", 0.583, 0.5643, 0.8837], ["O", 0.4271, 0.6849, 0.5166], ["O", 0.0545, 0.0189, 0.0744], ["O", 0.3209, 0.5303, 0.9373], ["Si", 0.5291, 0.7233, 0.1881], ["Si", 0.0651, 0.351, 0.1021], ["O", 0.7625, 0.3115, 0.1506], ["Si", 0.1829, 0.0843, 0.4449], ["Si", 0.7977, 0.6793, 0.7582], ["Si", 0.6696, 0.8292, 0.8984], ["O", 0.0276, 0.2235, 0.059], ["Si", 0.2957, 0.1973, 0.9984], ["O", 0.2086, 0.1955, 0.3682], ["O", 0.7249, 0.7937, 0.7779], ["O", 0.1911, 0.9768, 0.3578], ["Si", 0.8064, 0.1643, 0.3609], ["Si", 0.3663, 0.5678, 0.0676], ["O", 0.9618, 0.7013, 0.4551], ["O", 0.4072, 0.7123, 0.7369], ["O", 0.6958, 0.5258, 0.0896], ["Si", 0.6553, 0.2766, 0.8549], ["Si", 0.5569, 0.3718, 0.6124], ["O", 0.1908, 0.7556, 0.3143], ["Si", 0.1541, 0.6827, 0.1973], ["O", 0.2653, 0.066, 0.5561], ["N", 0.8987, 0.6554, 0.1195], ["N", 0.7064, 0.7305, 0.9983], ["Si", 0.2613, 0.7956, 0.0711], ["O", 0.0685, 0.5898, 0.6247], ["B", 0.9116, 0.7992, 0.4193], ["O", 0.3005, 0.8906, 0.1744], ["O", 0.8311, 0.1194, 0.2306], ["O", 0.5806, 0.1639, 0.8846], ["B", 0.0436, 0.9997, 0.691], ["Si", 0.8456, 0.9783, 0.9257], ["Si", 0.6864, 0.7401, 0.3824], ["Si", 0.1781, 0.5847, 0.708], ["Si", 0.05, 0.8876, 0.0178], ["Si", 0.5308, 0.1227, 0.6383], ["N", 0.296, 0.9263, 0.7478], ["O", 0.8898, 0.0921, 0.9947], ["Si", 0.6224, 0.6124, 0.0106], ["Si", 0.2211, 0.4344, 0.9133], ["Si", 0.9318, 0.1645, 0.5213], ["O", 0.8437, 0.0178, 0.7882], ["O", 0.4489, 0.7019, 0.2943], ["O", 0.8036, 0.8082, 0.3901], ["O", 0.0754, 0.5787, 0.2344], ["N", 0.8943, 0.276, 0.4248], ["O", 0.6819, 0.2002, 0.3256], ["O", 0.2627, 0.3035, 0.9137], ["N", 0.2759, 0.6575, 0.1266], ["O", 0.6965, 0.6247, 0.4596], ["N", 0.12, 0.7854, 0.0913], ["O", 0.4651, 0.0133, 0.9944], ["O", 0.8622, 0.6467, 0.8769], ["O", 0.2362, 0.1818, 0.122], ["O", 0.6521, 0.7154, 0.2483], ["Si", 0.7899, 0.1314, 0.7309], ["N", 0.7126, 0.5742, 0.6971], ["Si", 0.2639, 0.8746, 0.3089], ["Si", 0.4644, 0.8767, 0.9931], ["Si", 0.404, 0.6148, 0.6329], ["O", 0.2683, 0.084, 0.924], ["O", 0.5867, 0.8147, 0.4327], ["O", 0.1644, 0.4749, 0.7923], ["Si", 0.8875, 0.4198, 0.4199], ["O", 0.5638, 0.3655, 0.1781], ["O", 0.8853, 0.7018, 0.6579], ["O", 0.65, 0.3529, 0.9682], ["O", 0.9753, 0.899, 0.4133], ["O", 0.3699, 0.8718, 0.3987], ["O", 0.6268, 0.1277, 0.1052], ["O", 0.4225, 0.1284, 0.7232], ["O", 0.1302, 0.4305, 0.0107], ["O", 0.5388, 0.8365, 0.8878], ["Si", 0.952, 0.6247, 0.5703], ["Si", 0.7179, 0.1854, 0.1883], ["O", 0.1434, 0.3429, 0.2199], ["N", 0.0467, 0.0883, 0.4893], ["Si", 0.8522, 0.7163, 0.0034], ["N", 0.494, 0.5044, 0.6537], ["Si", 0.4362, 0.3295, 0.1549], ["O", 0.8875, 0.1824, 0.6484], ["Si", 0.2004, 0.9988, 0.8362], ["Si", 0.3571, 0.0213, 0.6513], ["Si", 0.3138, 0.7866, 0.802], ["B", 0.9921, 0.1121, 0.0459], ["N", 0.8697, 0.5006, 0.5376], ["O", 0.7756, 0.2305, 0.8261], ["O", 0.1336, 0.9023, 0.9095], ["O", 0.7157, 0.9539, 0.9434], ["Si", 0.6688, 0.3923, 0.0984], ["O", 0.8903, 0.4947, 0.3085], ["O", 0.5187, 0.2453, 0.5664], ["Si", 0.2391, 0.2503, 0.2452], ["Si", 0.5994, 0.5108, 0.7601], ["O", 0.9907, 0.9324, 0.6147]]}, "run_times": ["r²SCAN and HSE06 on the channel's crystal in our DFT code (4 atoms): 11 s on 16 vCPUs (Intel Xeon).", "melt, quench and vibrations of the glass with PET-MAD, 6 runs (119 atoms): 2,211 to 2,917 s each on 4 vCPUs (AMD EPYC).", "r²SCAN relaxation of the glass in our DFT code, 6 runs (119 atoms): 170 to 788 s each on 16 vCPUs (Intel Xeon).", "levels of the glass in our DFT code, once with HSE06 and twice with dielectric-dependent PBE0, 6 runs (119 atoms): 222 to 330 s each on 16 vCPUs (AMD EPYC, Intel Xeon).", "melt and quench of the insulator on the channel with PET-MAD, 10 runs (312 atoms): 1,081 to 2,598 s each on 16 vCPUs (AMD EPYC, Intel Xeon).", "r²SCAN relaxation of the stack in our DFT code, 10 runs (402 atoms): 479 to 1,534 s each on 16 vCPUs (AMD EPYC, Intel Xeon)."]}